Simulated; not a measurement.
{"formula": "Dy(IO3)3", "space_group": "P2_1/c", "property": "point defect", "of": {"defect": "C on O's site", "site": ["O", "4e", 0.3664, 0.6633, 0.0474]}, "method": {"name": "r²SCAN supercell at one k-point, searched from several starting structures in PBEsol, corrected for its size, and set against HSE06's band edges", "program": "VASP 6.6.1, with our DFT code for the band edges and the permittivity, and pydefect 0.10.1 for the correction", "known_error": "Twenty-four acceptors' levels were 0.26 eV from measured ones on average, and mostly too deep; formation energies were 0.5 eV off for Schottky and Frenkel pairs, nearly all in halides, and a like calculation of neutral oxygen vacancies was 0.8 eV off."}, "notes": ["The remaining notes are on the crystal's structure and ground state.", "Dy is calculated as trivalent, with its 4f electrons held in the core, so their moment and levels are left out. Its PAW file is pslibrary's, regenerated with an added f projector that was set by agreement with VASP.", "The gap in r²SCAN is usually too narrow, but the 4f levels that are left out, above all Pr's and Tb's, can really lie inside a wide gap, and make the real one narrower still.", "The ground state's values with spin–orbit coupling are our DFT code's without it, plus the changes that VASP finds in r²SCAN, since our DFT code can't add it with our PAW files that hold 4f electrons in the core."], "caution": "Some of these results are doubtful; see the notes after them.", "values": {"stable_charges": null, "transition_levels": null, "formation_energy_with_fermi_level_at_valence_band_top_eV": null, "formation_energy_with_fermi_level_in_mid_gap_eV": null}, "structure": {"cell": {"a": 7.072, "b": 8.544, "c": 13.354, "beta": 99.3}, "sites": [["Dy", "4e", 0.17, 0.2426, 0.1452], ["I", "4e", 0.1641, 0.704, 0.1107], ["I", "4e", 0.2683, 0.025, 0.8894], ["I", "4e", 0.3298, 0.5448, 0.8558], ["O", "4e", 0.0206, 0.5268, 0.3893], ["O", "4e", 0.0313, 0.167, 0.4915], ["O", "4e", 0.1503, 0.6971, 0.8233], ["O", "4e", 0.1489, 0.5236, 0.1807], ["O", "4e", 0.2217, 0.2119, 0.8234], ["O", "4e", 0.3221, 0.0847, 0.0201], ["O", "4e", 0.3369, 0.0307, 0.2296], ["O", "4e", 0.3664, 0.6633, 0.0474], ["O", "4e", 0.4675, 0.1716, 0.6399]], "relaxed_in": "r²SCAN", "starting_structure": "a calculated one from the Materials Project"}, "ground_state": {"method": "r²SCAN", "program": "our DFT code", "energy_above_hull_meV_per_atom": 0, "magnetic_order_without_4f_moments": "none"}, "notes_on_the_results": {"notes": ["Charges from +4 to −2 were calculated, in a supercell of 104 atoms whose images lie 11.1 Å apart. There, at one mean-value k-point, away from Γ, VASP relaxed 26 defect structures with PBEsol, and then, with r²SCAN, the best at each charge that the defect held. A relaxation stops, often at its first step in the second functional, once it is predicted to gain under 4 meV more in the first or 8 meV in the second, and that gain is counted. One that runs out of steps may have up to 50 meV left. The size correction (after Kumagai and Oba) uses a static permittivity of 8.3 to 9.8 by axis. Of three sites it is on the one that is lowest at a charge of −2, by 0.10 and 1.17 eV in PBEsol. Its other charges were started only there, and on another site its levels may differ. Of the nine sites that O has, only three were calculated.", "The band edges are HSE06's, by our DFT code, 4.9 eV apart. Aligned by the mean electrostatic potential, HSE06's valence-band top lies 0.59 eV below r²SCAN's, and its conduction-band bottom 0.37 eV above r²SCAN's, whose gap is 3.94 eV with the supercell's settings. These values leave out spin–orbit coupling, which narrows the ground state's gap by 0.05 eV. The 4f electrons of Dy are held in the core, so any band edge, level or trapping that they would bring is left out. Unless it is said below, a deep level stays put while those edges move, so its depth changes by that edge's shift.", "The defect's levels aren't settled, since at a charge of +1 a run didn't finish or didn't settle, and at a charge of +4, +3 and −2 the whole cell rearranged.", "The study goes on without counting those runs of the defect, so none of the numbers below is settled. As the Fermi level rises through the gap, the defect's charge goes from +4 to +1, then 0, then −1. (+4/+1) lies 0.44 eV above the valence-band top and 4.46 eV below the conduction-band bottom. It takes more than one electron at once (negative U), and there the charge +3 lies 0.51 eV higher and +2 lies 0.23 eV higher. (+1/0) lies 1.95 eV above the valence-band top and 2.95 eV below the conduction-band bottom. (0/−1) lies 3.86 eV above the valence-band top and 1.04 eV below the conduction-band bottom.", "At a charge of −1, with one unpaired electron and 83% of the atoms' spin on one I and two O, it has 2 O at 1.21 to 1.25 Å, where O had 1 I at 1.81 Å (of which 1 I is now 4.05 Å away), and lies 2.4 Å off the site, and one O atom has moved 2.6 Å towards the defect's site. At a charge of 0, it has 2 O at 1.22 to 1.25 Å, where O had 1 I at 1.81 Å (of which 1 I is now 4.00 Å away), and lies 2.3 Å off the site, and one O atom has moved 2.4 Å towards the defect's site. At a charge of +1, with one unpaired electron and 85% of the atoms' spin on one I and two O, it has 2 O at 1.24 Å, where O had 1 I at 1.81 Å (of which 1 I is now 3.81 Å away), and lies 2.4 Å off the site, and one O atom has moved 2.6 Å towards the defect's site. At a charge of +4, it has 1 O at 1.14 Å, where O had 1 I at 1.81 Å (of which 1 I is now 3.03 Å away), and lies 1.8 Å off the site, and one I atom has moved 1.5 Å away from the defect's site.", "Formation energy, not settled: 5.49 eV with the Fermi level in mid-gap (2.22 eV at the valence-band top and 4.45 eV at the conduction-band bottom), with chemical potentials, counted from the elements at 0 K, of −4.54 eV for C and −0.06 eV for O, in equilibrium with I₂ gas at 1000 K and 1 bar, solid DyO(IO₃) (structure by analogy) and solid Dy₂(CO₃)₃ (structure by analogy). By these energies the crystal can't form from I₂ and O₂ at 1000 K and 1 bar (−1.06 eV for I and −1.10 eV for O), so the growth that needs the least of those gases is taken, whether or not it is the best. The competing phases have Dy only as trivalent, so a real phase with another valence could raise the defect's least cost.", "At a charge of +1 the defect can capture an electron from the conduction-band bottom, which frees 2.95 eV. Its luminescence isn't settled, since its levels aren't, so these numbers are only for information. The atoms then move, by 9.3 amu^½ Å in mass-weighted distance, and give 1.23 eV to phonons, so the emission peaks at 1.72 eV. Of that relaxation, 0.26 eV is the correction for the cell's size, mostly for the ions' polarisation beyond it. The motion and its forces are only those within the cell. By the forces that set off that motion, the phonons' mean energy is 51 meV, and so the Huang–Rhys factor is 24. That makes the band 0.59 eV wide at half its height in the cold, and 0.68 eV at 300 K. The two states' parabolas cross 0.60 eV up, which is the classical barrier to capture without light. Any error in HSE06's gap passes into these energies.", "At a charge of +4, +3, +1 and −2 at least one starting structure didn't settle, or rearranged the whole cell, and is left out.", "These further numbers aren't settled. States at a charge of +4, +3 and −2 aren't counted, since the whole cell rearranged. If they are counted, then by r²SCAN's own states, at +4, +3, +2, +1, 0, −1 and −2, (+4/+3) lies 0.68 eV above the valence-band top, (+3/+1) lies 1.12 eV above the valence-band top and (0/−2) lies 1.51 eV below the conduction-band bottom.", "No charge more positive than +4 was calculated, though it may reach one, so a level may be missing, and the formation energy too high. At a charge of −1, 0 and +1 it has moved so far that it is really an interstitial beside a vacancy. Only the nearest neighbours are listed, so longer bonds may be left out.", "Another form of this crystal is 5 meV per atom lower, so this one may be unstable to a distortion that this supercell can't hold."]}, "run_times": {"this_property": ["Our DFT code, r²SCAN single point (52 atoms, 18 k-points): 11 s on 16 vCPUs (AMD EPYC).", "Our DFT code, HSE06 single point with band energies (52 atoms, 12 k-points, bands at 3 k-points): 6.0 min on 32 vCPUs (AMD EPYC).", "Our DFT code, r²SCAN single point with band energies (52 atoms, 24 k-points, bands at 4 k-points): 29 s on 16 vCPUs (AMD EPYC).", "Our DFT code, r²SCAN DFPT Γ-point phonons, permittivity and Born charges with their ground state (52 atoms, 18 k-points, 32-point k-mesh for the field's response in a reduced basis): 1.8 h on 16 vCPUs (AMD EPYC).", "pydefect, finite-size charge corrections, 31 runs: 2 to 4 s each on 4 vCPUs, summing to 69 s.", "Its runs, timed or not, include those on the perfect crystal, and any on an element, but not those behind its hull of competing phases."]}}